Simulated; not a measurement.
{"formula": "Ca3B2N4", "space_group": "Cmce", "property": "relaxed structure and formation energy", "method": {"name": "r²SCAN", "program": "dft", "known_error": "On compounds other than oxides and halides in our tests, it missed measured formation enthalpies by 0.06 eV per atom and volumes by 1.6% on average. Its competing phases and elements may have used any of our builds. Put on one zero, their energies agreed within 0.13 meV per atom in nine of ten, but about one magnetic run in fifty ended in another state."}, "notes": ["A learned potential took the relaxation's first steps, and DFT finished it. No distortion of lower symmetry was looked for, except any that an order of spins or orbitals brings, so the crystal may be unstable against one.", "The hull is built from a list of measured and predicted phases of these elements, in the same method. Most of those were relaxed by a learned potential and then loosely by DFT, which in a few left the potential's cell as it was.", "A label such as Ca1 counts that element's sites, in the structure's order.", "The formation energy is relative to fcc Ca, α-rhombohedral B and N₂ molecules.", "The relaxed crystal is itself among the listed phases, one from the Materials Project.", "The gap in r²SCAN is typically 20 to 30% too narrow, by our tests."], "values": {"formation_energy_eV_per_atom": -1.361, "energy_above_hull_meV_per_atom": 0, "cohesive_energy_eV_per_atom": 5.56, "band_gap_eV": 2.98, "gap_is_direct": false, "least_direct_gap_eV": 3.3, "density_g_per_cm3": 2.53, "volume_Å3_per_atom": 14.43, "magnetic_order": "none", "dimensions_of_bonding": 3, "is_polar": false, "nearest_neighbours_Å": {"B–N": 1.33, "Ca–N": 2.34}, "neighbours": {"Ca1": "6 N (4 at 2.61 and 2 at 2.62 Å) [CaN₆ octahedron, angles 75 to 105°]", "Ca2 and Ca4": "6 N at 2.38 to 2.72 Å [CaN₆ octahedron, uneven bonds, angles 74 to 106°]", "Ca3": "6 N (3 at 2.34 and 3 at 2.39 Å) [CaN₆ octahedron, angles 85 to 102°]", "B1, B2 and B3": "2 N at 1.33 to 1.34 Å (176 to 180° apart)", "N1 and N4": "1 B at 1.33 to 1.34 Å and 4 Ca at 2.34 to 2.61 Å", "N2 and N3": "1 B at 1.33 to 1.34 Å and 5 Ca at 2.39 to 2.72 Å"}, "shortest_distances_of_other_pairs_Å": {"Ca–B": 2.98, "Ca–Ca": 3.06}, "lowest_mixture_of_other_formulas": [{"formula": "Ca3BN3", "space_group": "P4/mmm", "share_of_atoms": 0.778, "formation_energy_eV_per_atom": -1.268, "structure_is_from": "the Materials Project"}, {"formula": "BN", "space_group": "P6_3/mmc", "share_of_atoms": 0.222, "formation_energy_eV_per_atom": -1.379, "structure_is_from": "the Materials Project"}], "energy_above_that_mixture_meV_per_atom": -68}, "measured": ["Measured on Ca3B2N4 (β, cubic, Im-3m): density 2.511 g/cm³ (calculated from X-ray cell).", "Measured on Ca3B2N4 (phase not stated): formation enthalpy -1062.1 kJ/mol (298 K, oxide melt solution calorimetry)."], "structure": {"cell": {"a": 10.195, "b": 7.307, "c": 20.92}, "sites": [["Ca", "4a", 0, 0, 0], ["Ca", "8f", 0, 0.034, 0.2456], ["Ca", "8f", 0, 0.2371, 0.8792], ["Ca", "16g", 0.2461, 0.0232, 0.3773], ["B", "8c", 0.25, 0.25, 0], ["B", "8e", 0.25, 0.2855, 0.25], ["B", "8f", 0, 0.2285, 0.63], ["N", "8f", 0, 0.0503, 0.6432], ["N", "8f", 0, 0.09, 0.1214], ["N", "16g", 0.1584, 0.2146, 0.7956], ["N", "16g", 0.1787, 0.2086, 0.9485]], "relaxed_in": "r²SCAN", "before_relaxation": {"source": "a calculated one from the Materials Project", "space_group": "Cmce", "cell": {"a": 10.221, "b": 7.322, "c": 20.956}, "sites": [["Ca", "4a", 0, 0, 0], ["Ca", "8f", 0, 0.0312, 0.2457], ["Ca", "8f", 0, 0.2397, 0.8793], ["Ca", "16g", 0.2464, 0.0218, 0.3771], ["B", "8c", 0.25, 0.25, 0], ["B", "8e", 0.25, 0.2823, 0.25], ["B", "8f", 0, 0.2309, 0.6301], ["N", "8f", 0, 0.053, 0.6431], ["N", "8f", 0, 0.0878, 0.1217], ["N", "16g", 0.1586, 0.2178, 0.7955], ["N", "16g", 0.1787, 0.2099, 0.9485]]}}, "notes_on_the_results": {"notes": ["Through its 6 N, each Ca shares faces with 2 to 7 Ca, edges with 0 to 6 Ca, and corners with 0 to 6 Ca (Ca–N–Ca 149 to 160°). That count leaves out B.", "Another structure of this formula, one from the Materials Project in space group Pnnm, lies 3 meV per atom above the crystal, which counts as a tie, and has nearly the same volume.", "No moments survive from a start with parallel spins.", "The band gap is indirect, from the zone-boundary point k = (1, 0, 0) to Γ. The least direct gap lies at Γ. Here k is in the reciprocal axes of the conventional cell."]}, "run_times": {"relaxation_and_ground_state": ["The learned potential PET-MAD, first guess at the structure, which DFT may not use (54 atoms): 16 s on 4 vCPUs (AMD EPYC).", "r²SCAN single point, 2 runs (54 atoms): 55 s (16 k-points, spin-polarised) and 79 s (50 k-points) on 4 vCPUs (Intel Xeon).", "r²SCAN relaxation (54 atoms, 16 k-points, 5 steps): 45 s on 4 vCPUs (AMD EPYC).", "r²SCAN single point with band energies, 2 runs (54 atoms, 16 k-points): 64 s (bands at 8 k-points) and 1.7 min (bands at 40 k-points) on 4 vCPUs (Intel Xeon).", "Together these used 24 vCPU-minutes."]}}